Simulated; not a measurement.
{"formula": "BaBiNbO6", "space_group": "P-31c", "property": "elastic stiffness", "method": {"name": "r²SCAN, from the stresses under strains of about 1% with the atoms relaxed, at 0 K", "program": "dft", "known_error": "In our tests of r²SCAN on semiconductors and insulators without moments, the bulk modulus was typically 6% from the measured one (167 crystals), and the shear modulus 4%, mostly too high (57)."}, "notes": ["The constants are the independent ones, in Voigt's notation, with x along a and y in the plane of a and b.", "The first three moduli are a polycrystal's, as Hill's means of Reuss's and Voigt's bounds, and they give the sound speeds and the Debye temperature. The hydrostatic bulk modulus is a single crystal's, in the limit of zero pressure. The minimum conductivity is Cahill's estimate of what vibrations alone would carry in the same solid fully disordered, at high temperature, and isn't the crystal's.", "An elastically stable crystal can still have unstable vibrations.", "The values leave out spin–orbit coupling.", "The remaining notes are on the crystal's structure and ground state.", "The gap in r²SCAN is typically 20 to 30% too narrow, by our tests."], "structure": {"cell": {"a": 5.521, "c": 11.337}, "sites": [["Ba", "2b", 0, 0, 0], ["Bi", "2c", "1/3", "2/3", 0.25], ["Nb", "2d", "2/3", "1/3", 0.25], ["O", "12i", 0.0138, 0.3982, 0.6489]], "relaxed_in": "r²SCAN", "starting_structure": "a calculated one from the Alexandria database"}, "values": {"bulk_modulus_GPa": 81.3, "shear_modulus_GPa": 31.2, "young_modulus_GPa": 82.9, "poisson_ratio": 0.33, "elastically_stable": true, "elastic_constants_GPa": {"C11": 177, "C12": 102, "C13": 45.8, "C33": 80.9, "C44": 28.9, "C15": 14.7}, "density_g_per_cm3": 5.94, "hydrostatic_bulk_modulus_GPa": 71.3, "bulk_modulus_bounds_GPa": [71.3, 91.2], "shear_modulus_bounds_GPa": [27.3, 35.1], "universal_anisotropy_index": 1.7, "bulk_over_shear_modulus": 2.61, "young_moduli_along_x_y_z_GPa": [94.6, 94.6, 65.8], "linear_compressibilities_along_x_y_z_per_TPa": [1.91, 1.91, 10.2], "longitudinal_sound_speed_km_per_s": 4.55, "transverse_sound_speed_km_per_s": 2.29, "mean_sound_speed_km_per_s": 2.57, "debye_temperature_K": 300, "minimum_lattice_thermal_conductivity_W_per_m_K": 0.78}, "ground_state": {"method": "r²SCAN", "program": "dft", "energy_above_hull_meV_per_atom": 62, "magnetic_order": "none"}, "run_times": {"this_property": ["r²SCAN relaxation in a fixed cell for the elastic constants, 5 runs (18 atoms, 75 k-points): from 7 s (1 step) to 20 s (7 steps) on 16 vCPUs (AMD EPYC), summing to 80 s."]}}